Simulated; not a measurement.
{"formula": "Cu2ZnIn2S5", "space_group": "Cm", "property": "point defect", "of": {"defect": "In on Zn's site"}, "method": {"name": "HSE06 supercell at one k-point, with the atoms held where r²SCAN left them after a search in PBEsol, and corrected for its size", "program": "VASP 6.6.1, with our DFT code for the band gap and the permittivities, and pydefect 0.10.1 for the correction"}, "notes": ["Only the nearest neighbours are listed, so longer bonds may be left out.", "A shallow level's depth isn't the hybrid's own, since the model takes its mass and permittivity from the study in r²SCAN.", "The remaining notes are on the crystal's structure and ground state.", "r²SCAN puts Cu's and Ag's filled d levels too high, so such a compound's gap is typically 0.6 to 1.1 eV too narrow, and can close."], "caution": "Some of these results are doubtful; see the notes after them.", "structure": {"cell": {"a": 20.263, "b": 3.91, "c": 5.477, "beta": 105.68}, "sites": [["Cu", "2a", 0, 0, 0], ["Cu", "2a", 0.1998, 0, 0.2017], ["Zn", "2a", 0.4062, 0, 0.4154], ["In", "2a", 0.5965, 0, 0.6031], ["In", "2a", 0.8025, 0, 0.8183], ["S", "2a", 0.1005, 0, 0.3269], ["S", "2a", 0.3004, 0, 0.5311], ["S", "2a", 0.4963, 0, 0.7749], ["S", "2a", 0.7001, 0, 0.98], ["S", "2a", 0.9073, 0, 0.1755]], "relaxed_in": "r²SCAN", "starting_structure": "a calculated one from the Materials Project"}, "values": {"host_band_gap_eV": 1.16, "stable_charges": [1, 0], "transition_levels": [{"charges": "+1/0", "above_valence_band_eV": 1.14, "below_conduction_band_eV": 0.02, "kind": "shallow donor"}]}, "ground_state": {"method": "r²SCAN", "program": "our DFT code", "energy_above_hull_meV_per_atom": 12, "magnetic_order": "none"}, "notes_on_the_results": {"notes": ["Charges from +1 to −1 were calculated, in a supercell of 50 atoms whose images lie 9.5 Å apart. There, at one mean-value k-point, away from Γ, VASP relaxed eleven defect structures with PBEsol, and then, with r²SCAN, the best at each charge that the defect held. A relaxation stops, often at its first step in the second functional, once it is predicted to gain under 4 meV more in the first or 8 meV in the second, and that gain is counted. One that runs out of steps may have up to 50 meV left. The size correction (after Kumagai and Oba) uses a static permittivity of 10.5 to 10.9 by axis, from our DFT code's perturbation theory with r²SCAN. That functional gives this crystal a direct gap of only 0.32 eV, so the permittivity is a rough one, from a coarse k-mesh that avoids the points of high symmetry.", "VASP then ran HSE06 on two of the defect's structures and on the perfect cell, with the atoms held. Those are the states that were stable in r²SCAN or might become so, and the hybrid hasn't tested any other charge. The valence-band top is the perfect cell's highest level, moved by r²SCAN's step from its k-point to the true top, and the gap of 1.2 eV is HSE06's by our DFT code.", "As the Fermi level rises through the gap, the defect's charge goes from +1 to 0. (+1/0) is shallow: no deeper state of its electron was found, and a hydrogen-like model with a calculated band mass of 0.14 free-electron masses binds it by roughly 0.017 eV. No negative state was found to be stable in the gap.", "Counting from the valence-band top, the study from r²SCAN's energies, in the same gap, has (+1/0) shallow, about 0.017 eV from the conduction-band bottom by a hydrogen-like model.", "At a charge of +1, it has 4 S at 2.41 to 2.50 Å, where Zn had 4 S at 2.29 to 2.39 Å."], "on_the_method": {"known_error": "This sort of defect wasn't checked systematically, but donors' levels deeper than 0.1 eV were 0.3 eV from measured ones on average, and anion vacancies' 0.5 eV."}}, "run_times": {"this_property": ["Our DFT code, r²SCAN single point (10 atoms, 48 k-points): 11 s on 4 vCPUs (Intel Xeon 6975P-C).", "Our DFT code, HSE06 single point (10 atoms, 100 k-points): 2.9 min on 16 vCPUs (AMD EPYC).", "Our DFT code, r²SCAN single point with band energies (10 atoms, 100 k-points, bands at 4 k-points): 15 s on 4 vCPUs (AMD EPYC).", "Our DFT code, r²SCAN DFPT permittivity and Born charges with their ground state (10 atoms, 48 k-points): 2.2 min on 16 vCPUs (AMD EPYC).", "Our DFT code, r²SCAN DFPT Γ-point phonons with their ground state (10 atoms, 48 k-points): 14 min on 16 vCPUs (AMD EPYC).", "pydefect, finite-size charge corrections, 18 runs: 2 to 3 s each on 4 vCPUs, summing to 42 s.", "Its runs, timed or not, include those on the perfect crystal, and the semilocal search for the defect's structures."]}}